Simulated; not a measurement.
{"formula": "TiTeSe4", "space_group": "C2/m", "property": "Bader charges", "method": {"name": "r²SCAN+rVV10, with Bader's analysis of the density", "program": "our DFT code", "known_error": "In our tests on over 100 crystals, our DFT code's and VASP's mean charges of an element differed by 0.01 e in the median, and by about 0.3 e at most, in perchlorates, where our DFT code's match a calculation with all the electrons."}, "notes": ["Sites are numbered by element in the order of the structure's list, and are given only where an element's atoms differ by 0.05 e or more.", "A Bader charge is not an oxidation state: in a salt it's usually smaller, and in an alloy it also counts how the atoms share the space.", "Our own script averages the atoms' charges, and gives any maximum of the density on a bond between two like atoms of a non-metal or metalloid to those atoms.", "The values leave out spin–orbit coupling."], "caution": "The crystal's structure or ground state is in some doubt; see the notes after the results.", "values": {"mean_charges_e": {"Ti": 1.74, "Te": 0.93, "Se": -0.67}, "charges_of_unlike_sites_e": {"Se1": -0.59, "Se2": -0.75}, "mean_basin_volumes_Å3": {"Ti": 9.9, "Te": 21.0, "Se": 30.7}}, "structure": {"cell": {"a": 12.516, "b": 3.731, "c": 6.668, "beta": 99.5}, "sites": [["Ti", "2a", 0, 0, 0], ["Te", "2d", 0, 0.5, 0.5], ["Se", "4i", 0.1273, 0, 0.3449], ["Se", "4i", 0.3795, 0, 0.1154]], "relaxed_in": "r²SCAN+rVV10", "starting_structure": "a calculated one from the Open Quantum Materials Database"}, "ground_state": {"method": "r²SCAN+rVV10", "program": "our DFT code", "energy_above_hull_meV_per_atom": 32, "magnetic_order": "none"}, "notes_on_the_results": {"notes": ["The remaining notes are on the crystal's structure and ground state.", "The crystal's relaxation began in space group P-1 with 6 atoms in the primitive cell, and ended within 0.03 Å of the higher symmetry of space group C2/m.", "Another structure of this formula, one built by analogy in space group P2/m, lies 6 meV per atom below the crystal.", "In r²SCAN+rVV10, a gap as narrow as this crystal's is often half the real one, or less."]}, "run_times": {"this_property": ["Our DFT code, r²SCAN+rVV10 single point with Bader charges (6 atoms, 270 k-points): 18 s on 4 vCPUs (AMD EPYC)."]}}